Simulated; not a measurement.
{"formula": "Y5Co2Sb", "space_group": "Fmmm", "property": "Bader charges", "method": {"name": "r²SCAN, with Bader's analysis of the density", "program": "our DFT code", "known_error": "In our tests on over 100 crystals, our DFT code's and VASP's mean charges of an element differed by 0.01 e in the median, and by about 0.3 e at most, in perchlorates, where our DFT code's match a calculation with all the electrons."}, "notes": ["Sites are numbered by element in the order of the structure's list, and are given only where an element's atoms differ by 0.05 e or more.", "A Bader charge is not an oxidation state: in a salt it's usually smaller, and in an alloy it also counts how the atoms share the space.", "Our own script averages the atoms' charges, and gives any maximum of the density on a bond between two like atoms of a non-metal or metalloid to those atoms.", "Electrons between the atoms, as in an electride, count as an atom's unless the density has a maximum there.", "The values leave out spin–orbit coupling.", "The remaining notes are on the crystal's structure and ground state.", "r²SCAN puts the magnetic metals Cr, Fe and Co too low in energy beside many of their compounds, so one that has been made can seem unstable, most of all where that element is among its competing phases.", "r²SCAN can give a metal moments that are too large, or that the real one lacks, and can choose the wrong order."], "caution": "The crystal's structure or ground state is in some doubt; see the notes after the results.", "values": {"mean_charges_e": {"Y": 1.28, "Co": -2.1, "Sb": -2.2}, "charges_of_unlike_sites_e": {"Y1": 1.28, "Y2": 1.31, "Y3": 1.24, "Co1": -1.98, "Co2": -2.22}, "mean_basin_volumes_Å3": {"Y": 19.6, "Co": 28.8, "Sb": 42.6}}, "structure": {"cell": {"a": 10.81, "b": 10.89, "c": 13.487}, "sites": [["Y", "8e", 0.25, 0.25, 0], ["Y", "16m", 0, 0.16, 0.142], ["Y", "16n", 0.1567, 0, 0.3679], ["Co", "8g", 0.106, 0, 0], ["Co", "8h", 0, 0.3623, 0], ["Sb", "8f", 0.25, 0.25, 0.25]], "relaxed_in": "r²SCAN", "starting_structure": "a calculated one, made by putting other elements into a structure from the Materials Project or the Crystallography Open Database and relaxing it with the learned potential PET-OMat"}, "ground_state": {"method": "r²SCAN", "program": "our DFT code", "energy_above_hull_meV_per_atom": 39, "magnetic_order": "antiferromagnetic"}, "notes_on_the_results": {"notes": ["The remaining notes are on the crystal's structure and ground state.", "The crystal's relaxation began in space group I4/mcm with 16 atoms in the primitive cell, and didn't keep that symmetry.", "Against the structure on which the magnetic orders were first compared, the lowest one's relaxation strains the crystal by up to 1.2% and shifts atoms by up to 0.28 Å."]}, "run_times": {"this_property": ["Our DFT code, r²SCAN single point with Bader charges (32 atoms, 128 k-points, spin-polarised): 4.3 min on 16 vCPUs (AMD EPYC)."]}}